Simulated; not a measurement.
{"formula": "SrCO3", "space_group": "Pmmn", "property": "band gap", "method": {"name": "HSE06, without phonons or spin–orbit coupling, but for the values that name the coupling", "program": "dft"}, "notes": ["HSE06's band edges were sought on its k-mesh, at points where the ground state's bands lie at or near their edges, and where its own levels pointed to a narrower gap. So a place that symmetry doesn't fix is usually taken from those bands, and is only rough.", "Coordinates of k are in the reciprocal axes of the conventional cell."], "structure": {"origin_choice": 2, "cell": {"a": 5.014, "b": 5.212, "c": 4.449}, "sites": [["Sr", "2a", 0.25, 0.25, 0.1191], ["C", "2b", 0.25, 0.75, 0.4941], ["O", "2b", 0.25, 0.75, 0.2034], ["O", "4e", 0.25, 0.5356, 0.6361]], "relaxed_in": "r²SCAN", "starting_structure": "a calculated one from the Open Quantum Materials Database"}, "values": {"band_gap_eV": 6.6, "gap_type": "indirect", "valence_top_at": "zone-boundary point k = (0, 0, 0.5)", "conduction_bottom_at": "zone-boundary point k = (0.5, 0, 0)", "least_direct_gap_eV": 6.75, "least_direct_gap_at": "near k = (0.39, 0, 0.5)", "band_gap_with_spin_orbit_eV": 6.6}, "ground_state": {"method": "r²SCAN", "program": "dft", "energy_above_hull_meV_per_atom": 91, "band_gap_eV": 5.32, "magnetic_order": "none"}, "notes_on_the_results": {"notes": ["Spin–orbit coupling doesn't change the gap in r²SCAN on this structure, and so is taken not to change HSE06's.", "The remaining notes are on the crystal's structure and ground state.", "The crystal lies 91 meV per atom above another structure of this formula, a measured one (COD 9008198) in space group Pnma."], "on_the_method": {"known_error": "In our tests on 19 crystals other than halides to which it gave over 6 eV, HSE06 missed the measured gap, mostly an edge of absorption, by 0.65 eV on average, and was usually too narrow."}}, "run_times": {"this_property": ["HSE06 single point with band energies (10 atoms, 54 k-points, bands at 8 k-points): 10 s on 16 vCPUs (AMD EPYC).", "r²SCAN+SOC single point with band energies (10 atoms, 96 k-points, with a search for the band edges over many further k-points): 6 s on 16 vCPUs (AMD EPYC).", "Together these used 4.3 vCPU-minutes.", "Of these, the runs added for a study of the band edges with spin–orbit coupling (methods run: r²SCAN+SOC) used 96 vCPU-seconds.", "A calculation may also rest on runs that weren't added for it."]}}